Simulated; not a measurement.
{"formula": "YTaO4", "space_group": "P2/c", "property": "relaxed structure and ground state", "method": {"name": "r²SCAN+rVV10", "program": "dft", "spin_orbit_shift_from": {"band gap": "r²SCAN+rVV10+SOC", "formation energy": "r²SCAN+rVV10+SOC"}, "in_general": "The crystal is relaxed with density functional theory in a plane-wave PAW code, using r²SCAN+rVV10, with spin. That is r²SCAN, a meta-GGA functional, with the nonlocal rVV10 term for dispersion forces. DFT starts from a learned potential's guess (PET-MAD or PET-OMat) where that lies near the starting structure, and from the starting structure too where the guess goes far. A few collinear magnetic orders are tried wherever a moment survives, and the relaxation keeps the starting symmetry unless such an order lowers it. All this is at 0 K, for perfectly ordered crystals, without zero-point energy, spin–orbit coupling or a Hubbard U."}, "values": {"volume_Å3_per_atom": 12.14, "density_g_per_cm3": 7.61, "formation_energy_eV_per_atom": -3.618, "cohesive_energy_eV_per_atom": 7.63, "band_gap_eV": 4.57, "least_direct_gap_eV": 4.98, "formation_energy_with_spin_orbit_eV_per_atom": -3.615, "band_gap_with_spin_orbit_eV": 4.55, "magnetic_order": "none"}, "structure": {"cell": {"a": 5.105, "b": 5.427, "c": 5.293, "beta": 96.45}, "sites": [["Y", "2e", 0, 0.235, 0.25], ["Ta", "2f", 0.5, 0.6962, 0.25], ["O", "4g", 0.2518, 0.0813, 0.5981], ["O", "4g", 0.2672, 0.4381, 0.9904]], "relaxed_in": "r²SCAN+rVV10", "starting_structure": "a measured one from the Crystallography Open Database", "before_relaxation": {"space_group": "P2/c", "cell": {"a": 5.111, "b": 5.451, "c": 5.298, "beta": 96.45}, "sites": [["Y", "2e", 0, 0.2342, 0.25], ["Ta", "2f", 0.5, 0.6944, 0.25], ["O", "4g", 0.252, 0.084, 0.602], ["O", "4g", 0.268, 0.434, 0.989]]}}, "measured": ["Measured at an unlisted temperature: a = 5.111 Å, b = 5.451 Å, c = 5.298 Å and β = 96.45° (Brixner and Chen, Journal of the Electrochemical Society 130, 2435, 1983; COD 1535553). The relaxed volume is 0.7% smaller. In the measured cell, the relaxed fractional coordinates put every atom within 0.03 Å of its measured place."], "notes_on_the_results": {"notes": ["Relaxed YTaO₄: space group P2/c, 12 atoms in the primitive cell, 12.14 Å³ per atom, 7.61 g/cm³", "Neighbours: Y has 8 O at 2.28 to 2.50 Å. Ta has 6 O (2 at 1.87, 2 at 1.98 and 2 at 2.21 Å). O1 has 1 Ta at 1.87 Å and 2 Y at 2.28 and 2.34 Å. O2 has 2 Ta at 1.98 and 2.21 Å and 2 Y at 2.32 and 2.50 Å. The shortest Ta–Ta distance is 3.40 Å, Y–Ta 3.48 Å and Y–Y 3.68 Å.", "Formation energy: −3.618 eV per atom, from hcp Y (space group P6_3/mmc, ferromagnetic in r²SCAN+rVV10, unlike the real metal; the moments lower it by about 40 meV per atom), bcc Ta (space group Im-3m) and O₂ molecules.", "Magnetism: no moments survive from a start with parallel spins.", "Band gap (r²SCAN+rVV10): 4.57 eV, indirect, from Γ to a point near k = (0.34, 0.5, 0.35). The least direct gap is 4.98 eV, at a point near k = (0.26, 0.29, 0.28). Here k is in the reciprocal axes of the conventional cell.", "Band gap in r²SCAN+rVV10, with spin–orbit coupling: 4.55 eV, against 4.57 eV without it. With it the least direct gap is 4.96 eV.", "In r²SCAN+rVV10 the coupling raises the formation energy by 0.003 eV per atom, to −3.615."]}, "run_times": {"this_calculation": ["r²SCAN+rVV10 single point, 3 runs (12 atoms): from 3 s (48 k-points) to 10 s (280 k-points) on 4 vCPUs, summing to 20 s.", "r²SCAN+rVV10 relaxation (12 atoms, 72 k-points, 5 steps): 8 s on 4 vCPUs (Intel Xeon 6975P-C).", "r²SCAN+rVV10 single point with band energies, 3 runs (12 atoms, 72 k-points): from 8 s (bands at 44 k-points) to 26 s (bands at 148 k-points) on 4 vCPUs, summing to 42 s.", "r²SCAN+rVV10+SOC single point with band energies (12 atoms, 48 k-points, bands at 16 k-points): 24 s on 4 vCPUs (Intel Xeon Platinum 8488C).", "Together these used 6.3 vCPU-minutes."]}}